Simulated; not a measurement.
{"material": "Ni₂B on O-terminated diamond(001)", "family": "contacts to diamond", "design": {"semiconductor": "diamond", "face": "(001)", "contact": "Ni2B", "termination": "O"}, "name": "Ni₂B on O-terminated diamond(001)", "semiconductor": "diamond", "semiconductor_face": "(001)", "contact": "Ni2B", "contact_structure": "relaxed from COD 1511265", "contact_space_group": "I4/mcm", "spin": "none, so any magnetic order is left out", "terminating_element": "O", "segregated_element": null, "method": "Periodic cells of alternating semiconductor and contact, each with two interfaces and its own orientation of the contact, which takes the strain. The learned potential PET-MAD chose each cell's endings and arrangement. Our DFT code then relaxed all but the semiconductor's middle in r²SCAN (PAW, 480 eV). A barrier joins r²SCAN's Fermi level to the bulk's HSE06 band edges through the electrostatic potential in that middle, with spin–orbit coupling in the valence edge. It and the interface energy are means of the cell's two interfaces. The interface energy is against the bulk semiconductor and the strained contact, whose strain energy is the learned potential's, at the chemical potentials given, which are in the middle of any range that is left free, and against the pure element for any added atoms. That with no reservoir has each cell at the potentials that favour it least, of those that the two crystals allow. A relaxation has settled once its forces are under 0.12 eV/Å and the next step promises under 0.03 eV, or once they are under 0.35 eV/Å and two steps have gained under 0.03 eV.", "check_against_measurements": {"summary": "This method failed its comparison with measurements on such contacts. Against published hole barriers of 38 contacts on bare or terminated diamond, it was 0.62 eV off (root mean square), and 0.31 eV too high on average. The difference between two contacts or terminations was 0.66 eV off, which ties with the 0.67 eV of predicting none. Compounds and interface energies are unchecked. That comparison came before terminated faces were made to keep their order, and a rerun of most of those cases was no better. The calculated gap is 5.30 eV, against a measured 5.47 (as quoted by Baumann and Nemanich, Journal of Applied Physics 83, 2072, 1998). So these values are this method's, and aren't known to be a real contact's.", "properties": {}}, "notes": ["the interface energy includes the added atoms' binding, against their own gas or crystal, so it can be negative", "every interface is clean and at 0 K; the search lets the outer 3 to 4 Å of each crystal mix, which for a reactive metal can take up most or all of the contact, as that may be only 11 Å thick", "the search is short and can miss the lowest arrangement, and the barriers have no image lowering or band bending", "the k-mesh is shifted to leave out the zone's centre, so states at a band's very edge aren't sampled; a negative barrier means that the Fermi level lies in the band, and its size is rough", "VASP supplied the band edges' small steps from the k-mesh to the true extrema, and the spin–orbit shift", "each face has one terminating atom for each of its outer atoms, and the search favoured arrangements that keep that layer on it under the contact"], "electron_barrier_eV": 2.68, "hole_barrier_eV": 2.61, "hse06_band_gap_eV": 5.3, "interface_energy_J_per_m2": -0.47, "interface_energy_with_no_reservoir_J_per_m2": -0.47, "values_are": "means over the cells", "cells_without_a_result": 0, "barrier_standard_error_eV": 0.37, "barrier_standard_error_is": "from the 0.52 eV by which such a contact's cells usually scatter", "chemical_potentials_against_the_elements_eV": {"C": 0.0, "Ni": -0.22, "B": -0.43}, "cells": [{"contact_face": "(001)", "contact_strains_percent": [2.2, 2.2], "area_angstrom2": 25.4, "formula": "C88B12Ni24O8", "electron_barrier_eV": 2.5, "hole_barrier_eV": 2.8, "interface_energy_J_per_m2": -0.56, "k_mesh": [6, 6, 1], "largest_force_eV_per_angstrom": 0.263, "relaxation_settled": true, "thickest_mixed_layer_angstrom": 0.0, "contact_atoms": 36, "contact_atoms_over_3.6_angstrom_from_the_semiconductors": 34, "structure_from_the_learned_potential": {"lattice_angstrom": [[5.035, 0.0, 0.0], [0.0, 5.035, 0.0], [-0.004, 1.256, 35.555]], "species": ["Ni", "Ni", "Ni", "Ni", "B", "B", "Ni", "Ni", "Ni", "Ni", "B", "O", "O", "O", "O", "C", "C", "C", "C", "C", "C", "C", "C", "C", "C", "C", "C", "C", "C", "C", "C", "C", "C", "C", "C", "C", "C", "C", "C", "C", "C", "C", "C", "C", "C", "C", "C", "C", "C", "C", "C", "C", "C", "C", "C", "C", "C", "C", "C", "C", "C", "C", "C", "C", "C", "C", "C", "C", "C", "C", "C", "C", "C", "C", "C", "C", "C", "C", "C", "C", "C", "C", "C", "C", "C", "C", "C", "C", "C", "C", "C", "C", "C", "C", "C", "C", "C", "C", "C", "C", "C", "C", "C", "O", "O", "O", "O", "B", "Ni", "Ni", "Ni", "Ni", "B", "B", "Ni", "Ni", "Ni", "Ni", "B", "B", "Ni", "Ni", "Ni", "Ni", "B", "B", "Ni", "Ni", "Ni", "Ni", "B", "B"], "cartesian_positions_angstrom": [[3.211, 2.014, -14.242], [0.677, 2.843, -14.233], [4.042, 4.564, -14.232], [1.508, 0.356, -14.229], [2.36, 3.716, -13.186], [4.888, 1.186, -12.92], [4.029, 2.864, -12.236], [0.661, 4.533, -12.225], [1.544, 2.109, -12.197], [3.201, 0.257, -12.177], [5.003, 1.188, -11.02], [1.14, 1.23, -10.204], [3.851, 1.25, -10.197], [0.011, 3.775, -9.703], [2.531, 3.768, -9.679], [3.784, 3.775, -8.857], [1.255, 3.772, -8.859], [4.207, 1.25, -8.832], [0.82, 1.254, -8.832], [3.811, -0.002, -8.012], [1.22, -0.003, -8.015], [3.816, 2.51, -8.012], [1.225, 2.507, -8.018], [2.516, 0.021, -7.157], [2.517, 2.488, -7.157], [5.035, 5.003, -7.078], [5.038, 2.539, -7.078], [2.517, 3.774, -6.256], [2.522, 1.253, -6.24], [-0.002, 1.252, -6.212], [5.035, 3.772, -6.197], [3.774, 1.26, -5.331], [1.26, 1.259, -5.342], [3.768, 3.778, -5.334], [1.267, 3.779, -5.337], [3.769, -0.0, -4.447], [1.265, 5.037, -4.45], [3.771, 2.52, -4.447], [1.266, 2.518, -4.452], [2.518, 2.518, -3.561], [2.518, 0.0, -3.561], [0.0, 2.518, -3.561], [0.0, 0.0, -3.561], [2.518, 3.777, -2.67], [2.518, 1.259, -2.67], [0.0, 3.777, -2.67], [0.0, 1.259, -2.67], [3.777, 1.259, -1.78], [3.777, 3.777, -1.78], [1.259, 1.259, -1.78], [1.259, 3.777, -1.78], [3.777, 2.518, -0.89], [3.777, 5.036, -0.89], [1.259, 2.518, -0.89], [1.259, 5.036, -0.89], [0.0, 0.0, 0.0], [0.0, 2.518, 0.0], [2.518, 0.0, 0.0], [2.518, 2.518, 0.0], [0.0, 1.259, 0.89], [0.0, 3.777, 0.89], [2.518, 1.259, 0.89], [2.518, 3.777, 0.89], [1.259, 3.777, 1.78], [1.259, 1.259, 1.78], [3.777, 3.777, 1.78], [3.777, 1.259, 1.78], [1.259, 0.0, 2.67], [1.259, 2.518, 2.67], [3.777, 0.0, 2.67], [3.777, 2.518, 2.67], [2.518, 2.518, 3.561], [2.518, 0.0, 3.561], [5.036, 2.518, 3.561], [5.036, 0.0, 3.561], [0.003, 3.775, 4.442], [0.003, 1.26, 4.442], [2.52, 3.777, 4.449], [2.518, 1.258, 4.448], [3.785, 3.778, 5.335], [3.784, 1.26, 5.333], [1.254, 3.78, 5.34], [1.254, 1.26, 5.339], [3.786, 5.038, 6.223], [1.252, 5.039, 6.228], [3.792, 2.518, 6.224], [1.245, 2.517, 6.225], [2.521, 2.524, 7.07], [2.52, 5.036, 7.092], [5.032, 5.042, 7.13], [5.036, 2.521, 7.149], [2.517, 1.292, 7.951], [2.52, 3.75, 7.959], [5.036, 1.234, 8.046], [5.038, 3.811, 8.04], [1.302, 1.259, 8.897], [3.741, 3.783, 8.903], [1.295, 3.785, 8.898], [3.737, 1.255, 8.902], [1.702, 5.037, 9.704], [3.346, 5.038, 9.723], [3.772, 2.518, 9.742], [1.268, 2.523, 9.745], [0.009, 2.533, 10.566], [2.532, 2.511, 10.592], [1.359, 0.003, 11.071], [3.672, 5.02, 11.093], [2.5, 4.968, 11.907], [0.674, 4.035, 13.063], [4.057, 0.854, 13.092], [3.172, 3.276, 13.109], [1.505, 1.607, 13.121], [2.363, 4.964, 13.807], [4.873, 2.461, 14.077], [4.02, 4.136, 15.116], [1.519, 3.309, 15.119], [0.688, 0.757, 15.129], [3.187, 1.588, 15.125], [4.872, 2.444, 16.13], [2.353, 4.963, 16.175], [3.197, 3.289, 17.182], [1.517, 1.602, 17.188], [4.031, 0.767, 17.189], [0.681, 4.121, 17.189], [2.355, 4.961, 18.239], [4.872, 2.443, 18.205], [0.679, 0.769, 19.26], [4.036, 4.118, 19.256], [1.514, 3.283, 19.254], [3.199, 1.602, 19.255], [4.872, 2.442, 20.269], [2.355, 4.958, 20.312]]}, "structure_relaxed_in_r2scan": {"lattice_angstrom": [[5.035, 0.0, 0.0], [0.0, 5.035, 0.0], [-0.028, 1.222, 35.879]], "species": ["Ni", "Ni", "Ni", "Ni", "B", "B", "Ni", "Ni", "Ni", "Ni", "B", "O", "O", "O", "O", "C", "C", "C", "C", "C", "C", "C", "C", "C", "C", "C", "C", "C", "C", "C", "C", "C", "C", "C", "C", "C", "C", "C", "C", "C", "C", "C", "C", "C", "C", "C", "C", "C", "C", "C", "C", "C", "C", "C", "C", "C", "C", "C", "C", "C", "C", "C", "C", "C", "C", "C", "C", "C", "C", "C", "C", "C", "C", "C", "C", "C", "C", "C", "C", "C", "C", "C", "C", "C", "C", "C", "C", "C", "C", "C", "C", "C", "C", "C", "C", "C", "C", "C", "C", "C", "C", "C", "C", "O", "O", "O", "O", "B", "Ni", "Ni", "Ni", "Ni", "B", "B", "Ni", "Ni", "Ni", "Ni", "B", "B", "Ni", "Ni", "Ni", "Ni", "B", "B", "Ni", "Ni", "Ni", "Ni", "B", "B"], "cartesian_positions_angstrom": [[3.249, 2.082, -14.418], [0.711, 2.913, -14.422], [4.071, 4.628, -14.422], [1.529, 0.424, -14.41], [2.396, 3.778, -13.296], [4.919, 1.252, -12.967], [4.075, 2.938, -12.403], [0.696, 4.604, -12.386], [1.58, 2.164, -12.391], [3.207, 0.35, -12.386], [5.031, 1.222, -11.072], [1.154, 1.235, -10.205], [3.878, 1.266, -10.204], [-0.001, 3.778, -9.71], [2.516, 3.77, -9.676], [3.782, 3.768, -8.868], [1.247, 3.768, -8.865], [4.22, 1.252, -8.856], [0.822, 1.255, -8.858], [3.816, -0.005, -8.024], [1.216, -0.002, -8.02], [3.814, 2.509, -8.02], [1.216, 2.509, -8.015], [2.516, 0.023, -7.171], [2.516, 2.485, -7.161], [5.033, 5.002, -7.083], [5.032, 2.545, -7.074], [2.517, 3.776, -6.269], [2.518, 1.251, -6.251], [-0.007, 1.253, -6.218], [5.036, 3.778, -6.194], [3.769, 1.259, -5.34], [1.26, 1.257, -5.346], [3.765, 3.776, -5.342], [1.271, 3.775, -5.343], [3.77, 0.001, -4.452], [1.265, 5.033, -4.453], [3.77, 2.518, -4.451], [1.265, 2.518, -4.453], [2.518, 2.518, -3.561], [2.518, 0.0, -3.561], [0.0, 2.518, -3.561], [0.0, 0.0, -3.561], [2.518, 3.777, -2.67], [2.518, 1.259, -2.67], [0.0, 3.777, -2.67], [0.0, 1.259, -2.67], [3.777, 1.259, -1.78], [3.777, 3.777, -1.78], [1.259, 1.259, -1.78], [1.259, 3.777, -1.78], [3.777, 2.518, -0.89], [3.777, 5.036, -0.89], [1.259, 2.518, -0.89], [1.259, 5.036, -0.89], [0.0, 0.0, 0.0], [0.0, 2.518, 0.0], [2.518, 0.0, 0.0], [2.518, 2.518, 0.0], [0.0, 1.259, 0.89], [0.0, 3.777, 0.89], [2.518, 1.259, 0.89], [2.518, 3.777, 0.89], [1.259, 3.777, 1.78], [1.259, 1.259, 1.78], [3.777, 3.777, 1.78], [3.777, 1.259, 1.78], [1.259, 0.0, 2.67], [1.259, 2.518, 2.67], [3.777, 0.0, 2.67], [3.777, 2.518, 2.67], [2.518, 2.518, 3.561], [2.518, 0.0, 3.561], [5.036, 2.518, 3.561], [5.036, 0.0, 3.561], [-0.002, 3.776, 4.445], [-0.002, 1.258, 4.446], [2.517, 3.778, 4.453], [2.517, 1.257, 4.452], [3.784, 3.773, 5.338], [3.784, 1.259, 5.34], [1.249, 3.777, 5.338], [1.249, 1.258, 5.337], [3.781, 5.031, 6.227], [1.253, 5.036, 6.227], [3.784, 2.517, 6.226], [1.245, 2.517, 6.225], [2.514, 2.518, 7.082], [2.516, 5.029, 7.101], [5.036, 5.03, 7.139], [5.031, 2.518, 7.15], [2.513, 1.284, 7.959], [2.517, 3.745, 7.965], [5.029, 1.231, 8.046], [5.034, 3.799, 8.055], [1.292, 1.25, 8.903], [3.732, 3.776, 8.909], [1.3, 3.774, 8.907], [3.731, 1.25, 8.908], [1.694, 5.031, 9.741], [3.326, 5.031, 9.744], [3.764, 2.512, 9.756], [1.264, 2.511, 9.754], [-0.001, 2.514, 10.563], [2.516, 2.515, 10.597], [1.349, 0.006, 11.082], [3.656, 5.008, 11.087], [2.496, 4.99, 11.955], [0.673, 4.1, 13.238], [4.082, 0.884, 13.243], [3.192, 3.322, 13.237], [1.54, 1.653, 13.259], [2.384, 5.004, 13.843], [4.893, 2.495, 14.148], [4.024, 4.17, 15.259], [1.53, 3.336, 15.271], [0.706, 0.791, 15.267], [3.205, 1.623, 15.27], [4.884, 2.478, 16.269], [2.364, 4.996, 16.346], [3.213, 3.316, 17.322], [1.518, 1.638, 17.327], [4.044, 0.805, 17.326], [0.684, 4.148, 17.327], [2.364, 4.993, 18.362], [4.881, 2.475, 18.362], [0.694, 0.796, 19.402], [4.033, 4.153, 19.4], [1.526, 3.321, 19.398], [3.201, 1.628, 19.398], [4.88, 2.474, 20.377], [2.363, 4.992, 20.458]]}}, {"contact_face": "(101)", "contact_strains_percent": [3.5, 2.2], "area_angstrom2": 50.7, "formula": "C160B24Ni48O16", "electron_barrier_eV": 2.87, "hole_barrier_eV": 2.42, "interface_energy_J_per_m2": -0.38, "k_mesh": [6, 4, 1], "largest_force_eV_per_angstrom": 0.225, "relaxation_settled": true, "thickest_mixed_layer_angstrom": 0.0, "contact_atoms": 72, "contact_atoms_over_3.6_angstrom_from_the_semiconductors": 56, "structure_from_the_learned_potential": {"lattice_angstrom": [[-5.035, 0.0, 0.0], [-2.518, -10.071, 0.0], [-1.583, -2.2, 33.703]], "species": ["Ni", "Ni", "Ni", "Ni", "Ni", "Ni", "B", "B", "B", "Ni", "Ni", "Ni", "Ni", "B", "B", "Ni", "Ni", "Ni", "Ni", "Ni", "B", "O", "O", "O", "O", "O", "O", "O", "O", "C", "C", "C", "C", "C", "C", "C", "C", "C", "C", "C", "C", "C", "C", "C", "C", "C", "C", "C", "C", "C", "C", "C", "C", "C", "C", "C", "C", "C", "C", "C", "C", "C", "C", "C", "C", "C", "C", "C", "C", "C", "C", "C", "C", "C", "C", "C", "C", "C", "C", "C", "C", "C", "C", "C", "C", "C", "C", "C", "C", "C", "C", "C", "C", "C", "C", "C", "C", "C", "C", "C", "C", "C", "C", "C", "C", "C", "C", "C", "C", "C", "C", "C", "C", "C", "C", "C", "C", "C", "C", "C", "C", "C", "C", "C", "C", "C", "C", "C", "C", "C", "C", "C", "C", "C", "C", "C", "C", "C", "C", "C", "C", "C", "C", "C", "C", "C", "C", "C", "C", "C", "C", "C", "C", "C", "C", "C", "C", "C", "C", "C", "C", "C", "C", "C", "C", "C", "C", "C", "C", "C", "C", "C", "C", "C", "C", "C", "C", "C", "C", "C", "C", "C", "C", "C", "C", "C", "C", "C", "C", "O", "O", "O", "O", "O", "O", "O", "O", "B", "Ni", "Ni", "Ni", "Ni", "Ni", "B", "B", "Ni", "Ni", "Ni", "Ni", "B", "B", "B", "Ni", "Ni", "Ni", "Ni", "Ni", "Ni", "B", "B", "B", "Ni", "Ni", "Ni", "Ni", "Ni", "Ni", "B", "B", "B", "Ni", "Ni", "Ni", "Ni", "Ni", "Ni", "B", "B", "B", "Ni", "Ni", "Ni", "Ni", "Ni", "Ni", "B", "B", "B"], "cartesian_positions_angstrom": [[-6.494, -6.699, -12.892], [-4.014, -3.387, -12.884], [-3.972, -10.078, -12.908], [-3.254, -7.967, -12.037], [-3.26, -1.226, -11.973], [-5.74, -4.69, -11.787], [-2.285, -3.398, -11.597], [-4.854, -6.688, -11.55], [-7.328, -9.986, -11.471], [-0.605, -1.825, -11.335], [-5.59, -8.756, -11.336], [-3.295, -5.33, -11.216], [-3.896, -3.183, -10.393], [-2.32, -8.482, -10.417], [-2.348, -1.898, -10.394], [-6.472, -6.743, -10.344], [-3.716, -9.871, -9.936], [-3.886, -7.318, -9.887], [-1.432, -3.503, -9.748], [-3.732, -0.672, -9.685], [-3.684, -5.059, -9.245], [-4.877, -5.033, -8.443], [-5.011, -9.961, -8.417], [-5.042, -0.036, -8.396], [-2.553, -5.028, -8.373], [-1.259, -2.576, -7.9], [-3.782, -7.54, -7.916], [-6.289, -7.515, -7.896], [-3.786, -2.518, -7.886], [-4.618, -10.061, -7.131], [-0.405, -0.017, -7.116], [-2.532, -2.527, -7.061], [-5.039, -7.543, -7.078], [-5.024, -2.527, -7.063], [-4.585, -5.037, -7.07], [-2.496, -7.543, -7.076], [-2.934, -5.036, -7.033], [-2.477, -1.251, -6.252], [-5.08, -1.26, -6.237], [-4.986, -8.814, -6.248], [-2.558, -8.817, -6.251], [-4.992, -3.786, -6.235], [-4.989, -6.289, -6.234], [-2.553, -6.292, -6.219], [-2.553, -3.783, -6.218], [-3.777, -1.227, -5.379], [-6.288, -8.838, -5.389], [-6.288, -6.27, -5.372], [-1.252, -3.812, -5.37], [-1.261, -1.291, -5.311], [-3.773, -8.794, -5.308], [-3.774, -6.322, -5.292], [-3.776, -3.74, -5.297], [-6.292, -7.558, -4.48], [-6.293, -10.066, -4.468], [-1.258, -5.04, -4.459], [-1.259, -2.539, -4.448], [-3.778, -2.498, -4.446], [-3.778, -5.03, -4.432], [-1.26, -0.008, -4.44], [-3.777, -7.558, -4.422], [-5.036, -10.071, -3.561], [-5.036, -7.553, -3.561], [-5.036, -5.036, -3.561], [-2.518, -10.071, -3.561], [-2.518, -7.553, -3.561], [-2.518, -5.036, -3.561], [-2.518, -2.518, -3.561], [-5.036, -2.518, -3.561], [-5.036, -8.812, -2.67], [-5.036, -6.294, -2.67], [-5.036, -3.777, -2.67], [-2.518, -8.812, -2.67], [-2.518, -6.294, -2.67], [-2.518, -3.777, -2.67], [-2.518, -1.259, -2.67], [-5.036, -1.259, -2.67], [-1.259, -1.259, -1.78], [-3.777, -8.812, -1.78], [-3.777, -6.294, -1.78], [-3.777, -1.259, -1.78], [-6.294, -8.812, -1.78], [-6.294, -6.294, -1.78], [-1.259, -3.777, -1.78], [-3.777, -3.777, -1.78], [-3.777, -10.071, -0.89], [-3.777, -7.553, -0.89], [-3.777, -5.036, -0.89], [-3.777, 0.0, -0.89], [-6.294, -7.553, -0.89], [-6.294, -5.036, -0.89], [-1.259, -2.518, -0.89], [-3.777, -2.518, -0.89], [-5.036, -2.518, 0.0], [-2.518, -10.071, 0.0], [-2.518, -7.553, 0.0], [-2.518, -2.518, 0.0], [-5.036, -10.071, 0.0], [-5.036, -7.553, 0.0], [-5.036, -5.036, 0.0], [-2.518, -5.036, 0.0], [-5.036, -1.259, 0.89], [-2.518, -8.812, 0.89], [-2.518, -6.294, 0.89], [-2.518, -1.259, 0.89], [-5.036, -8.812, 0.89], [-5.036, -6.294, 0.89], [-5.036, -3.777, 0.89], [-2.518, -3.777, 0.89], [-3.777, -3.777, 1.78], [-3.777, -1.259, 1.78], [-6.294, -8.812, 1.78], [-1.259, -3.777, 1.78], [-1.259, -1.259, 1.78], [-3.777, -8.812, 1.78], [-3.777, -6.294, 1.78], [-6.294, -6.294, 1.78], [-3.777, -2.518, 2.67], [-6.294, -10.071, 2.67], [-6.294, -7.553, 2.67], [-1.259, -2.518, 2.67], [-3.777, -10.071, 2.67], [-3.777, -7.553, 2.67], [-3.777, -5.036, 2.67], [-1.259, -5.036, 2.67], [-2.518, -5.036, 3.561], [-2.518, -2.518, 3.561], [-5.036, -10.071, 3.561], [-5.036, -5.036, 3.561], [-5.036, -2.518, 3.561], [-2.518, -10.071, 3.561], [-2.518, -7.553, 3.561], [-5.036, -7.553, 3.561], [-2.515, -6.295, 4.447], [-5.035, -6.292, 4.45], [-2.52, -8.814, 4.449], [-5.034, -8.811, 4.448], [-5.03, -1.262, 4.449], [-2.518, -1.259, 4.45], [-2.516, -3.774, 4.449], [-5.035, -3.776, 4.452], [-6.298, -6.292, 5.338], [-3.77, -6.292, 5.335], [-6.294, -8.811, 5.336], [-3.778, -8.815, 5.34], [-3.77, -3.775, 5.338], [-3.775, -1.258, 5.342], [-1.255, -1.26, 5.334], [-1.263, -3.773, 5.341], [-3.77, -7.552, 6.223], [-6.299, -7.552, 6.226], [-3.771, -5.032, 6.225], [-1.269, -5.032, 6.228], [-1.256, -0.008, 6.226], [-3.776, 0.002, 6.227], [-3.774, -2.518, 6.232], [-1.262, -2.514, 6.232], [-5.037, -5.029, 7.082], [-5.033, -7.56, 7.093], [-5.035, -2.513, 7.109], [-2.516, -10.056, 7.116], [-2.515, -0.025, 7.111], [-2.518, -7.547, 7.131], [-2.517, -2.516, 7.14], [-2.522, -5.03, 7.146], [-5.039, -6.266, 7.952], [-5.036, -8.85, 7.96], [-5.039, -3.798, 7.976], [-5.034, -1.229, 7.982], [-2.52, -8.78, 8.035], [-2.522, -6.315, 8.039], [-2.52, -3.749, 8.052], [-2.516, -1.289, 8.055], [-6.257, -6.293, 8.887], [-6.257, -8.808, 8.886], [-3.823, -6.297, 8.895], [-3.817, -8.8, 8.898], [-3.819, -3.772, 8.906], [-1.212, -1.262, 8.911], [-1.223, -3.77, 8.917], [-3.816, -1.268, 8.921], [-5.88, -7.552, 9.697], [-4.232, -7.549, 9.729], [-6.284, -10.063, 9.73], [-3.791, -10.06, 9.726], [-3.77, -5.041, 9.739], [-1.282, -5.04, 9.742], [-0.846, -2.506, 9.787], [-4.192, -2.53, 9.792], [-2.513, -5.069, 10.564], [-5.016, -10.072, 10.555], [-2.507, -10.009, 10.566], [-5.011, -5.051, 10.582], [-6.264, -7.559, 11.036], [-1.244, -2.47, 11.069], [-3.795, -2.633, 11.079], [-3.932, -7.552, 11.101], [-5.128, -7.524, 11.904], [-2.566, -1.849, 12.349], [-2.348, -9.09, 12.415], [-4.921, -5.271, 12.552], [-5.087, -2.718, 12.596], [-2.334, -5.846, 13.008], [-3.953, -0.626, 13.056], [-1.454, -4.107, 13.078], [-4.918, -9.408, 13.05], [-5.515, -7.259, 13.88], [-3.221, -3.831, 14.001], [-0.656, -0.694, 14.002], [-1.485, -2.603, 14.132], [-3.958, -5.901, 14.211], [-6.524, -9.192, 14.26], [-3.07, -7.898, 14.447], [-3.035, -1.288, 14.636], [-5.562, -4.616, 14.701], [-4.837, -2.509, 15.573], [-4.795, -9.2, 15.545], [-2.319, -5.889, 15.556], [-3.901, -4.452, 15.902], [-6.474, -7.87, 15.749], [-1.398, -1.112, 15.899], [-4.82, -6.53, 16.085], [-7.318, -9.84, 16.078], [-2.26, -3.147, 16.124], [-3.084, -7.803, 17.125], [-3.098, -1.093, 17.132], [-5.591, -4.475, 17.168], [-6.471, -6.437, 17.393], [-3.969, -9.774, 17.371], [-3.956, -3.078, 17.389], [-5.614, -8.396, 17.647], [-0.565, -1.691, 17.683], [-3.066, -5.079, 17.682], [-4.78, -6.392, 18.716], [-7.328, -9.706, 18.684], [-2.276, -3.024, 18.684], [-1.392, -5.011, 18.996], [-3.925, -8.349, 18.971], [-3.922, -1.636, 18.979], [-2.275, -6.981, 19.24], [-2.286, -0.239, 19.201], [-4.779, -3.619, 19.237], [-5.575, -8.254, 20.279], [-0.581, -1.565, 20.244], [-3.074, -4.945, 20.288], [-3.922, -6.916, 20.614], [-3.978, -0.263, 20.464], [-1.445, -3.601, 20.47]]}, "structure_relaxed_in_r2scan": {"lattice_angstrom": [[-5.035, 0.0, 0.0], [-2.518, -10.071, 0.0], [-1.575, -2.252, 33.818]], "species": ["Ni", "Ni", "Ni", "Ni", "Ni", "Ni", "B", "B", "B", "Ni", "Ni", "Ni", "Ni", "B", "B", "Ni", "Ni", "Ni", "Ni", "Ni", "B", "O", "O", "O", "O", "O", "O", "O", "O", "C", "C", "C", "C", "C", "C", "C", "C", "C", "C", "C", "C", "C", "C", "C", "C", "C", "C", "C", "C", "C", "C", "C", "C", "C", "C", "C", "C", "C", "C", "C", "C", "C", "C", "C", "C", "C", "C", "C", "C", "C", "C", "C", "C", "C", "C", "C", "C", "C", "C", "C", "C", "C", "C", "C", "C", "C", "C", "C", "C", "C", "C", "C", "C", "C", "C", "C", "C", "C", "C", "C", "C", "C", "C", "C", "C", "C", "C", "C", "C", "C", "C", "C", "C", "C", "C", "C", "C", "C", "C", "C", "C", "C", "C", "C", "C", "C", "C", "C", "C", "C", "C", "C", "C", "C", "C", "C", "C", "C", "C", "C", "C", "C", "C", "C", "C", "C", "C", "C", "C", "C", "C", "C", "C", "C", "C", "C", "C", "C", "C", "C", "C", "C", "C", "C", "C", "C", "C", "C", "C", "C", "C", "C", "C", "C", "C", "C", "C", "C", "C", "C", "C", "C", "C", "C", "C", "C", "C", "C", "C", "O", "O", "O", "O", "O", "O", "O", "O", "B", "Ni", "Ni", "Ni", "Ni", "Ni", "B", "B", "Ni", "Ni", "Ni", "Ni", "B", "B", "B", "Ni", "Ni", "Ni", "Ni", "Ni", "Ni", "B", "B", "B", "Ni", "Ni", "Ni", "Ni", "Ni", "Ni", "B", "B", "B", "Ni", "Ni", "Ni", "Ni", "Ni", "Ni", "B", "B", "B", "Ni", "Ni", "Ni", "Ni", "Ni", "Ni", "B", "B", "B"], "cartesian_positions_angstrom": [[-6.513, -6.667, -12.96], [-4.031, -3.346, -12.945], [-3.981, -10.045, -12.966], [-3.262, -7.956, -12.089], [-3.258, -1.209, -12.034], [-5.753, -4.658, -11.857], [-2.304, -3.343, -11.671], [-4.848, -6.653, -11.627], [-7.32, -9.941, -11.543], [-0.604, -1.784, -11.402], [-5.584, -8.757, -11.388], [-3.28, -5.266, -11.278], [-3.915, -3.159, -10.43], [-2.314, -8.426, -10.466], [-2.347, -1.898, -10.461], [-6.489, -6.696, -10.472], [-3.678, -9.796, -10.037], [-3.904, -7.243, -9.952], [-1.418, -3.475, -9.83], [-3.683, -0.694, -9.714], [-3.682, -5.068, -9.286], [-4.876, -5.031, -8.451], [-5.008, -9.972, -8.415], [-5.035, -0.033, -8.393], [-2.562, -5.022, -8.384], [-1.261, -2.584, -7.913], [-3.792, -7.533, -7.935], [-6.297, -7.513, -7.873], [-3.786, -2.496, -7.885], [-4.63, -10.064, -7.144], [-0.404, -0.012, -7.136], [-2.525, -2.526, -7.071], [-5.037, -7.552, -7.072], [-5.028, -2.521, -7.067], [-4.578, -5.03, -7.086], [-2.508, -7.552, -7.076], [-2.943, -5.028, -7.054], [-2.482, -1.253, -6.257], [-5.078, -1.252, -6.244], [-4.998, -8.821, -6.245], [-2.551, -8.822, -6.249], [-4.995, -3.783, -6.238], [-4.993, -6.282, -6.244], [-2.556, -6.286, -6.234], [-2.553, -3.781, -6.222], [-3.778, -1.233, -5.382], [-6.292, -8.835, -5.38], [-6.292, -6.267, -5.381], [-1.256, -3.808, -5.368], [-1.261, -1.287, -5.317], [-3.775, -8.788, -5.313], [-3.776, -6.324, -5.298], [-3.776, -3.744, -5.298], [-6.292, -7.55, -4.479], [-6.294, -10.072, -4.47], [-1.258, -5.041, -4.464], [-1.26, -2.531, -4.451], [-3.777, -2.498, -4.446], [-3.777, -5.034, -4.436], [-1.259, -0.003, -4.444], [-3.776, -7.558, -4.421], [-5.036, -10.071, -3.561], [-5.036, -7.553, -3.561], [-5.036, -5.036, -3.561], [-2.518, -10.071, -3.561], [-2.518, -7.553, -3.561], [-2.518, -5.036, -3.561], [-2.518, -2.518, -3.561], [-5.036, -2.518, -3.561], [-5.036, -8.812, -2.67], [-5.036, -6.294, -2.67], [-5.036, -3.777, -2.67], [-2.518, -8.812, -2.67], [-2.518, -6.294, -2.67], [-2.518, -3.777, -2.67], [-2.518, -1.259, -2.67], [-5.036, -1.259, -2.67], [-1.259, -1.259, -1.78], [-3.777, -8.812, -1.78], [-3.777, -6.294, -1.78], [-3.777, -1.259, -1.78], [-6.294, -8.812, -1.78], [-6.294, -6.294, -1.78], [-1.259, -3.777, -1.78], [-3.777, -3.777, -1.78], [-3.777, -10.071, -0.89], [-3.777, -7.553, -0.89], [-3.777, -5.036, -0.89], [-3.777, 0.0, -0.89], [-6.294, -7.553, -0.89], [-6.294, -5.036, -0.89], [-1.259, -2.518, -0.89], [-3.777, -2.518, -0.89], [-5.036, -2.518, 0.0], [-2.518, -10.071, 0.0], [-2.518, -7.553, 0.0], [-2.518, -2.518, 0.0], [-5.036, -10.071, 0.0], [-5.036, -7.553, 0.0], [-5.036, -5.036, 0.0], [-2.518, -5.036, 0.0], [-5.036, -1.259, 0.89], [-2.518, -8.812, 0.89], [-2.518, -6.294, 0.89], [-2.518, -1.259, 0.89], [-5.036, -8.812, 0.89], [-5.036, -6.294, 0.89], [-5.036, -3.777, 0.89], [-2.518, -3.777, 0.89], [-3.777, -3.777, 1.78], [-3.777, -1.259, 1.78], [-6.294, -8.812, 1.78], [-1.259, -3.777, 1.78], [-1.259, -1.259, 1.78], [-3.777, -8.812, 1.78], [-3.777, -6.294, 1.78], [-6.294, -6.294, 1.78], [-3.777, -2.518, 2.67], [-6.294, -10.071, 2.67], [-6.294, -7.553, 2.67], [-1.259, -2.518, 2.67], [-3.777, -10.071, 2.67], [-3.777, -7.553, 2.67], [-3.777, -5.036, 2.67], [-1.259, -5.036, 2.67], [-2.518, -5.036, 3.561], [-2.518, -2.518, 3.561], [-5.036, -10.071, 3.561], [-5.036, -5.036, 3.561], [-5.036, -2.518, 3.561], [-2.518, -10.071, 3.561], [-2.518, -7.553, 3.561], [-5.036, -7.553, 3.561], [-2.516, -6.296, 4.45], [-5.035, -6.293, 4.451], [-2.512, -8.813, 4.45], [-5.036, -8.81, 4.45], [-5.037, -1.262, 4.45], [-2.514, -1.258, 4.452], [-2.517, -3.774, 4.449], [-5.036, -3.777, 4.452], [-6.298, -6.292, 5.343], [-3.771, -6.289, 5.34], [-6.292, -8.82, 5.343], [-3.774, -8.815, 5.336], [-3.771, -3.77, 5.34], [-3.778, -1.263, 5.34], [-1.256, -1.261, 5.346], [-1.265, -3.773, 5.343], [-3.772, -7.553, 6.224], [-6.295, -7.555, 6.227], [-3.769, -5.028, 6.228], [-1.266, -5.031, 6.232], [-1.255, -0.001, 6.231], [-3.776, -0.008, 6.233], [-3.772, -2.517, 6.24], [-1.256, -2.518, 6.241], [-5.034, -5.03, 7.09], [-5.032, -7.549, 7.102], [-5.031, -2.517, 7.123], [-2.516, -10.058, 7.125], [-2.514, -0.022, 7.12], [-2.517, -7.546, 7.132], [-2.514, -2.526, 7.146], [-2.52, -5.033, 7.151], [-5.037, -6.262, 7.969], [-5.03, -8.842, 7.964], [-5.037, -3.803, 7.99], [-5.028, -1.231, 7.994], [-2.516, -8.778, 8.038], [-2.522, -6.319, 8.05], [-2.517, -3.756, 8.064], [-2.512, -1.292, 8.054], [-6.258, -6.298, 8.903], [-6.252, -8.808, 8.893], [-3.821, -6.302, 8.916], [-3.812, -8.804, 8.908], [-3.814, -3.767, 8.922], [-1.214, -1.262, 8.917], [-1.222, -3.768, 8.93], [-3.806, -1.268, 8.929], [-5.871, -7.556, 9.722], [-4.237, -7.557, 9.754], [-6.283, -10.065, 9.741], [-3.784, -10.065, 9.741], [-3.773, -5.036, 9.749], [-1.276, -5.038, 9.755], [-0.856, -2.503, 9.811], [-4.183, -2.524, 9.819], [-2.519, -5.065, 10.561], [-5.025, -10.09, 10.564], [-2.512, -10.006, 10.584], [-5.022, -5.057, 10.606], [-6.252, -7.564, 11.052], [-1.262, -2.484, 11.068], [-3.804, -2.617, 11.088], [-3.937, -7.556, 11.119], [-5.131, -7.519, 11.954], [-2.613, -1.821, 12.385], [-2.361, -9.11, 12.498], [-4.91, -5.342, 12.622], [-5.134, -2.788, 12.71], [-2.326, -5.888, 13.139], [-3.95, -0.615, 13.131], [-1.465, -4.158, 13.136], [-4.899, -9.426, 13.099], [-5.535, -7.318, 13.947], [-3.23, -3.828, 14.058], [-0.658, -0.728, 14.072], [-1.494, -2.642, 14.213], [-3.966, -5.931, 14.296], [-6.51, -9.24, 14.34], [-3.062, -7.926, 14.525], [-3.038, -1.304, 14.704], [-5.551, -4.627, 14.758], [-4.834, -2.538, 15.635], [-4.783, -9.237, 15.614], [-2.301, -5.916, 15.628], [-3.889, -4.482, 15.963], [-6.464, -7.91, 15.822], [-1.403, -1.136, 15.966], [-4.816, -6.546, 16.133], [-7.305, -9.87, 16.145], [-2.247, -3.169, 16.185], [-3.09, -7.828, 17.184], [-3.093, -1.126, 17.2], [-5.586, -4.506, 17.231], [-6.464, -6.457, 17.467], [-3.956, -9.804, 17.438], [-3.946, -3.111, 17.445], [-5.618, -8.413, 17.7], [-0.561, -1.716, 17.739], [-3.062, -5.108, 17.742], [-4.772, -6.422, 18.786], [-7.327, -9.727, 18.744], [-2.275, -3.048, 18.747], [-1.398, -5.031, 19.049], [-3.925, -8.378, 19.02], [-3.926, -1.653, 19.042], [-2.264, -7.006, 19.302], [-2.286, -0.257, 19.256], [-4.778, -3.637, 19.287], [-5.573, -8.288, 20.354], [-0.59, -1.595, 20.302], [-3.084, -4.965, 20.341], [-3.926, -6.925, 20.664], [-3.983, -0.281, 20.524], [-1.434, -3.628, 20.522]]}}], "run_times": ["structure search with the learned potential PET-MAD, 3 runs (132 to 268 atoms): 1,201 to 2,115 s each on 16 vCPUs (AMD EPYC).", "r²SCAN relaxation in our DFT code, 2 runs (132 to 248 atoms): 276 to 1,000 s each on 16 vCPUs (AMD EPYC).", "r²SCAN single point in our DFT code, 2 runs (132 to 248 atoms): 417 to 2,552 s each on 16 vCPUs (AMD EPYC)."]}